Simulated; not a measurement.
{"formula": "AgCuIrF6", "space_group": "P4_2nm", "property": "Mössbauer parameters", "of": {"nucleus": "193Ir"}, "method": {"name": "r²SCAN", "program": "dft", "known_error": "These runs use the DFT code's usual PAW data, as the ground state did."}, "notes": ["The hyperfine field rests on the calculated magnetic order, leaves out its orbital and dipolar parts, which can be as large, and isn't given as a value. It has hardly been tested at this nucleus, and may be several times off.", "Spin–orbit coupling is left out, which can move the gradients at and beside Ir. In our tests it moved some heavy elements' by next to nothing, and Bi's in Bi₂Se₃ by over half.", "The gradients are those of the magnetic state, whose order, uneven filling of the orbitals or slight distortion can give a site a gradient or an asymmetry that the structure's symmetry forbids.", "The remaining notes are on the crystal's structure and ground state.", "Without a U, r²SCAN can turn an insulating oxide or halide with moments into a metal.", "r²SCAN can give a metal moments that are too large, or that the real one lacks, and can choose the wrong order."], "caution": "The crystal's structure or ground state is in some doubt; see the notes after the results.", "structure": {"cell": {"a": 4.901, "c": 10.076}, "sites": [["Ag", "2a", 0, 0, 0], ["Cu", "2a", 0, 0, 0.3268], ["Ir", "2a", 0, 0, 0.6703], ["F", "4c", 0.1741, 0.1741, 0.514], ["F", "4c", 0.2091, 0.2091, 0.8145], ["F", "4c", 0.2129, 0.2129, 0.1801]], "relaxed_in": "r²SCAN", "starting_structure": "a calculated one from the Alexandria database"}, "values": {"sites": {"Ir": {"isomer_shift_mm_per_s": -3.01, "quadrupole_splitting_mm_per_s": -2.07, "Vzz_1e21_V_per_m2": -12.4, "asymmetry": 0.7, "Vzz_axis": "at right angles to c (towards a neighbouring F)", "contact_hyperfine_field_T": null}}}, "ground_state": {"method": "r²SCAN", "program": "dft", "energy_above_hull_meV_per_atom": 92, "magnetic_order": "ferromagnetic"}, "notes_on_the_results": {"notes": ["The parameters are for atoms at rest. Velocities are for the γ ray of 73 keV. The splitting has the sign of eQVzz, for the ground level's tabulated quadrupole moment Q of +751 mb (Stone, IAEA, INDC(NDS)-0833, 2021).", "At Ir the calculation gives a contact hyperfine field of −1.7 T, counted as positive along the crystal's net spin moment.", "By Löwdin's projections in the DFT code, Ir's d orbitals hold 7.04 electrons, and dxy + dx²−y² − (dxz + dyz)/2 − dz² is −0.06, with z along the axis of Vzz. These counts move charge from anions to cations, so they compare only between sites with like neighbours, and to about 0.03 electron. A positive imbalance makes Vzz more positive, but uneven p orbitals, which aren't counted, often outweigh it.", "The isomer shift is against Ir metal, from the density at the nucleus by a straight line that is fitted to the measured shifts of 7 sites. So few sites make the known error itself unsure, and five of them are complex ions, which we calculated in salts of our own choice.", "The remaining notes are on the crystal's structure and ground state.", "Spin–orbit coupling takes the ground state's density of states at the Fermi level from 0.40 to 0.62 per eV per atom. So large a change may come from a sharp peak, and is then unreliable."]}, "run_times": {"this_property": ["r²SCAN single point with electric field gradients (18 atoms, 810 k-points, spin-polarised): 64 s on 16 vCPUs (Intel Xeon).", "r²SCAN single point with electric field gradients on a coarser k-mesh as a check (18 atoms, 384 k-points, spin-polarised): 11 min on 4 vCPUs (Intel Xeon).", "r²SCAN single point (18 atoms, 400 k-points, spin-polarised): 66 s on 16 vCPUs (AMD EPYC).", "Together these used 79 vCPU-minutes."]}}